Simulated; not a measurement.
{"formula": "C14H15BrN2O", "space_group": "P-1", "property": "relaxed structure and formation energy", "method": {"name": "r²SCAN+rVV10", "program": "dft", "known_error": "On molecular and organic crystals with hydrogen in our tests, none with a Hubbard U, it put 14 formation energies 0.1 eV per atom below their measured enthalpies, and made volumes 5% too small, on average. Its competing phases and elements may have used any of our builds. Put on one zero, their energies agreed within 0.13 meV per atom in nine of ten, but about one magnetic run in fifty ended in another state."}, "notes": ["The hull is built from a list of measured and predicted phases of these elements, in the same method. Most of those were relaxed by a learned potential and then loosely by DFT, which in a few left the potential's cell as it was.", "The formation energy leaves out zero-point energy, which matters with so much hydrogen.", "The cohesive energy is relative to free atoms, and not to free molecules.", "An organic compound can lie far above the hull and still keep, since its bonds change only over high barriers.", "The groups are judged by their atoms' distances, and leave out bonds to metals.", "A label such as C1 counts that element's sites, in the structure's order.", "The formation energy is relative to graphite, H₂ molecules, O₂ molecules, N₂ molecules and solid Br₂.", "Our list of phases has no other structure of this formula, so none was compared.", "In a crystal of molecules, the gap in r²SCAN+rVV10 was typically 35 to 45% narrower than by G₀W₀ in our tests."], "values": {"formation_energy_eV_per_atom": -0.104, "energy_above_hull_meV_per_atom": 207, "cohesive_energy_eV_per_atom": 4.86, "band_gap_eV": 3.42, "gap_is_direct": false, "least_direct_gap_eV": 3.44, "density_g_per_cm3": 1.67, "volume_Å3_per_atom": 9.26, "magnetic_order": "none", "covalent_groups_of_non_metals_per_formula_unit": {"C14H15BrN2O": 1}, "dimensions_of_bonding": 0, "is_polar": false, "nearest_neighbours_Å": {"C–H": 1.08, "C–O": 1.24, "C–N": 1.35, "C–C": 1.38, "C–Br": 1.86}, "neighbours": {"C1, C2, C6 and C9": "1 H at 1.08 to 1.09 Å and 2 C at 1.38 to 1.41 Å (C–C–C 118 to 121°)", "C3": "1 O at 1.24 Å, 1 N at 1.35 Å and 1 C at 1.47 Å", "C4 and C5": "3 C at 1.38 to 1.47 Å", "C7": "1 N at 1.38 Å and 2 C at 1.39 and 1.42 Å", "C8": "1 N at 1.37 Å, 1 C at 1.38 Å (N–C–C 112°) and 1 Br at 1.86 Å", "C10 and C11": "2 H at 1.09 to 1.10 Å (107 to 108° apart), 1 N at 1.47 Å and 1 C at 1.52 to 1.53 Å (N–C–C 103°)", "C12": "3 H at 1.09 Å and 1 N at 1.45 Å", "C13 and C14": "2 H at 1.09 to 1.10 Å (108° apart) and 2 C at 1.52 to 1.53 Å (C–C–C 103°)", "H1, H2, H3, H4, H5, H6, H7, H8, H9, H10, H11, H12, H13, H14 and H15": "1 C at 1.08 to 1.10 Å", "O": "1 C at 1.24 Å", "N1": "3 C (1 at 1.35 and 2 at 1.47 Å)", "N2": "3 C (1 at 1.37, 1 at 1.38 and 1 at 1.45 Å)", "Br": "1 C at 1.86 Å"}, "lowest_mixture_of_other_formulas": [{"formula": "C", "share_of_atoms": 0.379}, {"formula": "CH4", "space_group": "I-43m", "share_of_atoms": 0.227, "formation_energy_eV_per_atom": -0.258, "structure_is_from": "the Materials Project"}, {"formula": "NH3·H2O", "space_group": "Pbca", "share_of_atoms": 0.212, "formation_energy_eV_per_atom": -0.675}, {"formula": "NH4Br", "space_group": "P-43m", "share_of_atoms": 0.182, "formation_energy_eV_per_atom": -0.6, "structure_is_from": "the Materials Project"}], "energy_above_that_mixture_meV_per_atom": 207}, "structure": {"cell": {"a": 7.057, "b": 9.321, "c": 10.123, "alpha": 97.9, "beta": 98.76, "gamma": 108.62}, "sites": [["C", "2i", -0.0056, 0.4912, 0.1713], ["C", "2i", 0.0229, 0.3508, 0.1692], ["C", "2i", 0.0259, 0.8544, 0.229], ["C", "2i", 0.0746, 0.6045, 0.2905], ["C", "2i", 0.0862, 0.7618, 0.3233], ["C", "2i", 0.1284, 0.3201, 0.2852], ["C", "2i", 0.1859, 0.5737, 0.4056], ["C", "2i", 0.2016, 0.8173, 0.4542], ["C", "2i", 0.2111, 0.4312, 0.4046], ["C", "2i", 0.2349, 0.1154, 0.9417], ["C", "2i", 0.341, 0.3239, 0.8186], ["C", "2i", 0.3767, 0.7243, 0.6414], ["C", "2i", 0.457, 0.2153, 1.0016], ["C", "2i", 0.4736, 0.7125, 0.1173], ["H", "2i", 0.0382, 0.7377, 0.9233], ["H", "2i", 0.0849, 0.4848, 0.9186], ["H", "2i", 0.1447, 0.2079, 0.2808], ["H", "2i", 0.1415, 0.0969, 0.0181], ["H", "2i", 0.221, 0.0017, 0.8857], ["H", "2i", 0.2928, 0.4068, 0.4935], ["H", "2i", 0.2819, 0.7305, 0.716], ["H", "2i", 0.3257, 0.3222, 0.7093], ["H", "2i", 0.3481, 0.4382, 0.8679], ["H", "2i", 0.3371, 0.6092, 0.0875], ["H", "2i", 0.4418, 0.7963, 0.1893], ["H", "2i", 0.4238, 0.6244, 0.6456], ["H", "2i", 0.4524, 0.8513, 0.9601], ["H", "2i", 0.5129, 0.8283, 0.6653], ["H", "2i", 0.464, 0.3047, 0.0866], ["O", "2i", 0.1506, 0.9763, 0.2145], ["N", "2i", 0.1674, 0.2023, 0.8455], ["N", "2i", 0.2613, 0.7064, 0.5052], ["Br", "2i", 0.2696, 0.0119, 0.5623]], "relaxed_in": "r²SCAN+rVV10", "before_relaxation": {"source": "a measured one from the Crystallography Open Database", "space_group": "P-1", "cell": {"a": 7.327, "b": 9.387, "c": 10.412, "alpha": 96.14, "beta": 100.94, "gamma": 109.32}, "sites": [["C", "2i", 0.0039, 0.498, 0.1779], ["C", "2i", 0.0283, 0.3617, 0.1801], ["C", "2i", 0.0302, 0.8623, 0.2301], ["C", "2i", 0.0827, 0.6109, 0.294], ["C", "2i", 0.0953, 0.7701, 0.3212], ["C", "2i", 0.1308, 0.334, 0.293], ["C", "2i", 0.1868, 0.5836, 0.4096], ["C", "2i", 0.2029, 0.8195, 0.4506], ["C", "2i", 0.2038, 0.4342, 0.4051], ["C", "2i", 0.2412, 0.1134, 0.9303], ["C", "2i", 0.3266, 0.3168, 0.8063], ["C", "2i", 0.3763, 0.73, 0.6407], ["C", "2i", 0.4584, 0.2172, 0.9836], ["C", "2i", 0.4859, 0.7021, 0.124], ["H", "2i", 0.0253, 0.7142, 0.8959], ["H", "2i", 0.0641, 0.4832, 0.8995], ["H", "2i", 0.1496, 0.2406, 0.2903], ["H", "2i", 0.1712, 0.1012, 0.001], ["H", "2i", 0.2297, 0.0129, 0.887], ["H", "2i", 0.2661, 0.409, 0.4811], ["H", "2i", 0.2877, 0.7018, 0.6984], ["H", "2i", 0.3154, 0.3064, 0.7112], ["H", "2i", 0.3247, 0.4167, 0.8397], ["H", "2i", 0.3804, 0.603, 0.0886], ["H", "2i", 0.4413, 0.762, 0.1843], ["H", "2i", 0.4525, 0.6642, 0.6406], ["H", "2i", 0.4592, 0.843, 0.9936], ["H", "2i", 0.4648, 0.8347, 0.6717], ["H", "2i", 0.4739, 0.2896, 0.0623], ["O", "2i", 0.1464, 0.9803, 0.2128], ["N", "2i", 0.1651, 0.1944, 0.8359], ["N", "2i", 0.2599, 0.7136, 0.5049], ["Br", "2i", 0.2673, 0.0108, 0.5498]]}}, "measured": ["Measured at 296 K: a = 7.327 Å, b = 9.387 Å, c = 10.412 Å, α = 96.14°, β = 100.94° and γ = 109.32° (Badenock et al., Acta Crystallographica E, 2007; COD 2213224). The relaxed volume is 6.3% smaller. In the measured cell, the relaxed fractional coordinates put every atom but H within 0.20 Å of its measured place, and every H within 0.40 Å. A measured place of H is often rough, above all where it was found with X-rays, which hardly see H and put it too near the atom that it is bonded to. One C atom's nearest O in the measured crystal lies at 1.21 Å, and in the relaxed one those two lie 1.24 Å apart. One C atom's nearest N in the measured crystal lies at 1.34 Å, and in the relaxed one those two lie 1.37 Å apart. Either the calculation or the measurement may be at fault, since published coordinates are often much less sure than the cell."], "notes_on_the_results": {"notes": ["DFT reaches this structure both by itself and after a learned potential has taken the relaxation's first steps. No distortion of lower symmetry was looked for, except any that an order of spins or orbitals brings, so the crystal may be unstable against one.", "Its volume ends 6% smaller than in the measured structure from which it began. The calculation leaves out thermal and zero-point expansion.", "The strongest bonds, judged by their lengths, form separate C₁₄H₁₅ON₂Br groups, and the shortest contact between those is H–H at 2.15 Å. Between atoms other than H it is C–O at 3.25 Å.", "No moments survive from a start with parallel spins.", "The band gap is indirect, from the zone-boundary point k = (0, 0.5, 0) to the zone-boundary point k = (−0.5, 0.5, 0.5). The least direct gap lies at a point near k = (−0.24, 0.28, 0.49). Here k is in the reciprocal axes of the conventional cell."]}, "run_times": {"relaxation_and_ground_state": ["The learned potential PET-MAD, first guess at the structure, which DFT may not use (66 atoms): 38 s on 4 vCPUs (AMD EPYC).", "r²SCAN+rVV10 single point, 2 runs (66 atoms, 18 k-points, spin-polarised): 9 to 22 s each on 16 vCPUs.", "r²SCAN+rVV10 relaxation, 4 runs (66 atoms): from 20 s (12 k-points, 12 steps) to 42 s (18 k-points, 14 steps) on 16 vCPUs (Intel Xeon), summing to 1.9 min.", "r²SCAN+rVV10 single point with band energies, 3 runs (66 atoms, 18 k-points): from 17 s (bands at 45 k-points) to 46 s (bands at 78 k-points) on 16 vCPUs (Intel Xeon), summing to 92 s.", "Together these used 65 vCPU-minutes."]}}